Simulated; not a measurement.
{"series": "As on the Ga site of In₀.₅Ga₀.₅As in a stack of In₀.₅Al₀.₅As on In₀.₅Ga₀.₅As(001), by its depth at interface 1, the (001) interface of In₀.₅Ga₀.₅As under In₀.₅Al₀.₅As", "what_changes": "its depth, and with it the local bonds and strain, and the potential of any built-in field, which in a glass is an accident of this small cell", "about": "These values are gathered from the members' own records, and the series may have further members that aren't given here. A pair of members is compared in the methods that have both. The methods disagree on it if two put it in opposite orders, each by more than any stated margin, and it's otherwise too close to tell if one is within that margin. Signs are counted likewise. A percentage is null where the mean size is within the margin. Agreement between methods doesn't show that they're right.", "quantities": [{"quantity": "the level +2/+1, in eV over the valence edge of In₀.₅Ga₀.₅As", "methods_and_checks": ["Plane-wave PAW DFT, with waves that fade out about a cutoff of 510 eV and end at 561, the one k-point (¼, ¼, ¼) and 0.01 eV of Gaussian smearing. The meta-GGA r²SCAN and the screened hybrid HSE06 each relaxed all the atoms, at a fixed lattice. Each cell is a periodic stack of 200 to 350 atoms or so, and a charge's images are corrected for in a model of layered dielectrics. Each charge has the lowest form that a search found near that site with the charge kept at the defect. Where a level lies outside the stack's gap, one of its charges is only metastable, and may lie several eV over a form that gives its carrier to the bands. A layer's band edges are calculated apart, in the same functional on a k-mesh, and lined up by the potential at its inner atoms. They are the bulk material's, and lack a thin layer's confinement, though a monolayer's are those of the lone sheet. A crystal's have r²SCAN's shift from spin–orbit coupling, which nothing else has, and a glass's lie in the tails of its bands. Against 10 measured levels of dangling bonds at Si and SiC under SiO₂, HSE06 was 0.58 eV off on average (28% of the gap). That failed our check, as it did no better between like cases than predicting no change. On Si its +1/0 levels were on average 0.31 eV too low (28%), and its 0/−1 levels 0.13 eV too high (12%). On SiC those of a C adatom over a second-layer C, which may not be the measured centre, were 2.01 eV too high (62%). Against 46 measured levels of main-group defects in bulk crystals, placed in the middle of such stacks' channels, HSE06 gave a value for 43, and was 0.13 eV off on average (7% of the gap). That missed our marks, but beat predicting no change between like cases. Against 24 measured levels of transition metals placed likewise, HSE06 was 0.18 eV off on average (13% of the gap). That passed our check. Against 7 measured valence offsets of heterojunctions, HSE06 was 0.12 eV off on average (23% of their size). That missed our marks, but beat predicting no change between like cases. HSE06's isotropic hyperfine couplings were a median of 22% from 9 measured ones. That missed our marks, but beat predicting no change between like cases."], "members": [{"member": "8.1 Å into the In₀.₅Ga₀.₅As from interface 1, the (001) interface of In₀.₅Ga₀.₅As under In₀.₅Al₀.₅As (at Ga61, which was bonded to four As)", "HSE06": 0.16, "HISS": 0.31, "TASK": 0.09, "r²SCAN": -0.08}, {"member": "5.1 Å into the In₀.₅Ga₀.₅As from interface 1, the (001) interface of In₀.₅Ga₀.₅As under In₀.₅Al₀.₅As (at Ga78, which was bonded to four As)", "HSE06": 0.16, "HISS": 0.31, "TASK": 0.09, "r²SCAN": -0.08}, {"member": "2.2 Å into the In₀.₅Ga₀.₅As from interface 1, the (001) interface of In₀.₅Ga₀.₅As under In₀.₅Al₀.₅As (at Ga93, which was bonded to four As)", "HSE06": 0.12, "HISS": 0.27, "TASK": 0.05, "r²SCAN": -0.12}], "agreement": {"margin": 0.05, "HISS against HSE06": {"on_each_member's_sign": {"agree": 3, "disagree": 0}, "on_each_pair's_order": {"agree": 0, "disagree": 0, "too_close_to_tell": 3}, "mean_difference": 0.15, "mean_absolute_difference_as_percent_of_the_mean_size": 102.3, "mean_absolute_difference_in_changes_between_members_as_percent_of_their_mean_size": null}, "TASK against HSE06": {"on_each_member's_sign": {"agree": 2, "disagree": 0, "too_close_to_tell": 1}, "on_each_pair's_order": {"agree": 0, "disagree": 0, "too_close_to_tell": 3}, "mean_difference": -0.07, "mean_absolute_difference_as_percent_of_the_mean_size": 47.7, "mean_absolute_difference_in_changes_between_members_as_percent_of_their_mean_size": null}, "r²SCAN against HSE06": {"on_each_member's_sign": {"agree": 0, "disagree": 3}, "on_each_pair's_order": {"agree": 0, "disagree": 0, "too_close_to_tell": 3}, "mean_difference": -0.24, "mean_absolute_difference_as_percent_of_the_mean_size": 163.6, "mean_absolute_difference_in_changes_between_members_as_percent_of_their_mean_size": null}}}, {"quantity": "the level +1/0, in eV over the valence edge of In₀.₅Ga₀.₅As", "methods_and_checks": ["Plane-wave PAW DFT, with waves that fade out about a cutoff of 510 eV and end at 561, the one k-point (¼, ¼, ¼) and 0.01 eV of Gaussian smearing. The meta-GGA r²SCAN and the screened hybrid HSE06 each relaxed all the atoms, at a fixed lattice. Each cell is a periodic stack of 200 to 350 atoms or so, and a charge's images are corrected for in a model of layered dielectrics. Each charge has the lowest form that a search found near that site with the charge kept at the defect. Where a level lies outside the stack's gap, one of its charges is only metastable, and may lie several eV over a form that gives its carrier to the bands. A layer's band edges are calculated apart, in the same functional on a k-mesh, and lined up by the potential at its inner atoms. They are the bulk material's, and lack a thin layer's confinement, though a monolayer's are those of the lone sheet. A crystal's have r²SCAN's shift from spin–orbit coupling, which nothing else has, and a glass's lie in the tails of its bands. Against 10 measured levels of dangling bonds at Si and SiC under SiO₂, HSE06 was 0.58 eV off on average (28% of the gap). That failed our check, as it did no better between like cases than predicting no change. On Si its +1/0 levels were on average 0.31 eV too low (28%), and its 0/−1 levels 0.13 eV too high (12%). On SiC those of a C adatom over a second-layer C, which may not be the measured centre, were 2.01 eV too high (62%). Against 46 measured levels of main-group defects in bulk crystals, placed in the middle of such stacks' channels, HSE06 gave a value for 43, and was 0.13 eV off on average (7% of the gap). That missed our marks, but beat predicting no change between like cases. Against 24 measured levels of transition metals placed likewise, HSE06 was 0.18 eV off on average (13% of the gap). That passed our check. Against 7 measured valence offsets of heterojunctions, HSE06 was 0.12 eV off on average (23% of their size). That missed our marks, but beat predicting no change between like cases. HSE06's isotropic hyperfine couplings were a median of 22% from 9 measured ones. That missed our marks, but beat predicting no change between like cases."], "members": [{"member": "8.1 Å into the In₀.₅Ga₀.₅As from interface 1, the (001) interface of In₀.₅Ga₀.₅As under In₀.₅Al₀.₅As (at Ga61, which was bonded to four As)", "HSE06": 0.44, "HISS": 0.63, "TASK": 0.42, "r²SCAN": 0.22}, {"member": "5.1 Å into the In₀.₅Ga₀.₅As from interface 1, the (001) interface of In₀.₅Ga₀.₅As under In₀.₅Al₀.₅As (at Ga78, which was bonded to four As)", "HSE06": 0.45, "HISS": 0.63, "TASK": 0.42, "r²SCAN": 0.22}, {"member": "2.2 Å into the In₀.₅Ga₀.₅As from interface 1, the (001) interface of In₀.₅Ga₀.₅As under In₀.₅Al₀.₅As (at Ga93, which was bonded to four As)", "HSE06": 0.42, "HISS": 0.6, "TASK": 0.38, "r²SCAN": 0.19}], "agreement": {"margin": 0.05, "HISS against HSE06": {"on_each_member's_sign": {"agree": 3, "disagree": 0}, "on_each_pair's_order": {"agree": 0, "disagree": 0, "too_close_to_tell": 3}, "mean_difference": 0.183, "mean_absolute_difference_as_percent_of_the_mean_size": 42.0, "mean_absolute_difference_in_changes_between_members_as_percent_of_their_mean_size": null}, "TASK against HSE06": {"on_each_member's_sign": {"agree": 3, "disagree": 0}, "on_each_pair's_order": {"agree": 0, "disagree": 0, "too_close_to_tell": 3}, "mean_difference": -0.03, "mean_absolute_difference_as_percent_of_the_mean_size": 6.9, "mean_absolute_difference_in_changes_between_members_as_percent_of_their_mean_size": null}, "r²SCAN against HSE06": {"on_each_member's_sign": {"agree": 3, "disagree": 0}, "on_each_pair's_order": {"agree": 0, "disagree": 0, "too_close_to_tell": 3}, "mean_difference": -0.227, "mean_absolute_difference_as_percent_of_the_mean_size": 51.9, "mean_absolute_difference_in_changes_between_members_as_percent_of_their_mean_size": null}}}, {"quantity": "the formation energy of charge +2, in eV, with atoms exchanged with their elements and the Fermi level at the valence edge of In₀.₅Ga₀.₅As", "methods_and_checks": ["Plane-wave PAW DFT, with waves that fade out about a cutoff of 510 eV and end at 561, the one k-point (¼, ¼, ¼) and 0.01 eV of Gaussian smearing. The meta-GGA r²SCAN and the screened hybrid HSE06 each relaxed all the atoms, at a fixed lattice. Each cell is a periodic stack of 200 to 350 atoms or so, and a charge's images are corrected for in a model of layered dielectrics. Each charge has the lowest form that a search found near that site with the charge kept at the defect. Where a level lies outside the stack's gap, one of its charges is only metastable, and may lie several eV over a form that gives its carrier to the bands. A layer's band edges are calculated apart, in the same functional on a k-mesh, and lined up by the potential at its inner atoms. They are the bulk material's, and lack a thin layer's confinement, though a monolayer's are those of the lone sheet. A crystal's have r²SCAN's shift from spin–orbit coupling, which nothing else has, and a glass's lie in the tails of its bands. Against 10 measured levels of dangling bonds at Si and SiC under SiO₂, HSE06 was 0.58 eV off on average (28% of the gap). That failed our check, as it did no better between like cases than predicting no change. On Si its +1/0 levels were on average 0.31 eV too low (28%), and its 0/−1 levels 0.13 eV too high (12%). On SiC those of a C adatom over a second-layer C, which may not be the measured centre, were 2.01 eV too high (62%). Against 46 measured levels of main-group defects in bulk crystals, placed in the middle of such stacks' channels, HSE06 gave a value for 43, and was 0.13 eV off on average (7% of the gap). That missed our marks, but beat predicting no change between like cases. Against 24 measured levels of transition metals placed likewise, HSE06 was 0.18 eV off on average (13% of the gap). That passed our check. Against 7 measured valence offsets of heterojunctions, HSE06 was 0.12 eV off on average (23% of their size). That missed our marks, but beat predicting no change between like cases. HSE06's isotropic hyperfine couplings were a median of 22% from 9 measured ones. That missed our marks, but beat predicting no change between like cases."], "members": [{"member": "8.1 Å into the In₀.₅Ga₀.₅As from interface 1, the (001) interface of In₀.₅Ga₀.₅As under In₀.₅Al₀.₅As (at Ga61, which was bonded to four As)", "HSE06": 1.65, "HISS": 1.54, "r²SCAN": 2.01}, {"member": "5.1 Å into the In₀.₅Ga₀.₅As from interface 1, the (001) interface of In₀.₅Ga₀.₅As under In₀.₅Al₀.₅As (at Ga78, which was bonded to four As)", "HSE06": 1.66, "HISS": 1.55, "r²SCAN": 2.02}, {"member": "2.2 Å into the In₀.₅Ga₀.₅As from interface 1, the (001) interface of In₀.₅Ga₀.₅As under In₀.₅Al₀.₅As (at Ga93, which was bonded to four As)", "HSE06": 1.71, "HISS": 1.6, "r²SCAN": 2.07}], "agreement": {"margin": 0.05, "all methods": {"on_each_member's_sign": {"agree": 3, "disagree": 0}, "on_each_pair's_order": {"agree": 1, "disagree": 0, "too_close_to_tell": 2}}, "HISS against HSE06": {"on_each_member's_sign": {"agree": 3, "disagree": 0}, "on_each_pair's_order": {"agree": 1, "disagree": 0, "too_close_to_tell": 2}, "mean_difference": -0.11, "mean_absolute_difference_as_percent_of_the_mean_size": 6.6, "mean_absolute_difference_in_changes_between_members_as_percent_of_their_mean_size": null}, "r²SCAN against HSE06": {"on_each_member's_sign": {"agree": 3, "disagree": 0}, "on_each_pair's_order": {"agree": 1, "disagree": 0, "too_close_to_tell": 2}, "mean_difference": 0.36, "mean_absolute_difference_as_percent_of_the_mean_size": 21.5, "mean_absolute_difference_in_changes_between_members_as_percent_of_their_mean_size": null}}}, {"quantity": "the formation energy of charge +1, in eV, with atoms exchanged with their elements and the Fermi level at the valence edge of In₀.₅Ga₀.₅As", "methods_and_checks": ["Plane-wave PAW DFT, with waves that fade out about a cutoff of 510 eV and end at 561, the one k-point (¼, ¼, ¼) and 0.01 eV of Gaussian smearing. The meta-GGA r²SCAN and the screened hybrid HSE06 each relaxed all the atoms, at a fixed lattice. Each cell is a periodic stack of 200 to 350 atoms or so, and a charge's images are corrected for in a model of layered dielectrics. Each charge has the lowest form that a search found near that site with the charge kept at the defect. Where a level lies outside the stack's gap, one of its charges is only metastable, and may lie several eV over a form that gives its carrier to the bands. A layer's band edges are calculated apart, in the same functional on a k-mesh, and lined up by the potential at its inner atoms. They are the bulk material's, and lack a thin layer's confinement, though a monolayer's are those of the lone sheet. A crystal's have r²SCAN's shift from spin–orbit coupling, which nothing else has, and a glass's lie in the tails of its bands. Against 10 measured levels of dangling bonds at Si and SiC under SiO₂, HSE06 was 0.58 eV off on average (28% of the gap). That failed our check, as it did no better between like cases than predicting no change. On Si its +1/0 levels were on average 0.31 eV too low (28%), and its 0/−1 levels 0.13 eV too high (12%). On SiC those of a C adatom over a second-layer C, which may not be the measured centre, were 2.01 eV too high (62%). Against 46 measured levels of main-group defects in bulk crystals, placed in the middle of such stacks' channels, HSE06 gave a value for 43, and was 0.13 eV off on average (7% of the gap). That missed our marks, but beat predicting no change between like cases. Against 24 measured levels of transition metals placed likewise, HSE06 was 0.18 eV off on average (13% of the gap). That passed our check. Against 7 measured valence offsets of heterojunctions, HSE06 was 0.12 eV off on average (23% of their size). That missed our marks, but beat predicting no change between like cases. HSE06's isotropic hyperfine couplings were a median of 22% from 9 measured ones. That missed our marks, but beat predicting no change between like cases."], "members": [{"member": "8.1 Å into the In₀.₅Ga₀.₅As from interface 1, the (001) interface of In₀.₅Ga₀.₅As under In₀.₅Al₀.₅As (at Ga61, which was bonded to four As)", "HSE06": 1.81, "HISS": 1.85, "r²SCAN": 1.93}, {"member": "5.1 Å into the In₀.₅Ga₀.₅As from interface 1, the (001) interface of In₀.₅Ga₀.₅As under In₀.₅Al₀.₅As (at Ga78, which was bonded to four As)", "HSE06": 1.81, "HISS": 1.86, "r²SCAN": 1.94}, {"member": "2.2 Å into the In₀.₅Ga₀.₅As from interface 1, the (001) interface of In₀.₅Ga₀.₅As under In₀.₅Al₀.₅As (at Ga93, which was bonded to four As)", "HSE06": 1.83, "HISS": 1.87, "r²SCAN": 1.95}], "agreement": {"margin": 0.05, "all methods": {"on_each_member's_sign": {"agree": 3, "disagree": 0}, "on_each_pair's_order": {"agree": 0, "disagree": 0, "too_close_to_tell": 3}}, "HISS against HSE06": {"on_each_member's_sign": {"agree": 3, "disagree": 0}, "on_each_pair's_order": {"agree": 0, "disagree": 0, "too_close_to_tell": 3}, "mean_difference": 0.0433, "mean_absolute_difference_as_percent_of_the_mean_size": 2.4, "mean_absolute_difference_in_changes_between_members_as_percent_of_their_mean_size": null}, "r²SCAN against HSE06": {"on_each_member's_sign": {"agree": 3, "disagree": 0}, "on_each_pair's_order": {"agree": 0, "disagree": 0, "too_close_to_tell": 3}, "mean_difference": 0.123, "mean_absolute_difference_as_percent_of_the_mean_size": 6.8, "mean_absolute_difference_in_changes_between_members_as_percent_of_their_mean_size": null}}}, {"quantity": "the formation energy of charge 0, in eV, with atoms exchanged with their elements", "methods_and_checks": ["Plane-wave PAW DFT, with waves that fade out about a cutoff of 510 eV and end at 561, the one k-point (¼, ¼, ¼) and 0.01 eV of Gaussian smearing. The meta-GGA r²SCAN and the screened hybrid HSE06 each relaxed all the atoms, at a fixed lattice. Each cell is a periodic stack of 200 to 350 atoms or so, and a charge's images are corrected for in a model of layered dielectrics. Each charge has the lowest form that a search found near that site with the charge kept at the defect. Where a level lies outside the stack's gap, one of its charges is only metastable, and may lie several eV over a form that gives its carrier to the bands. A layer's band edges are calculated apart, in the same functional on a k-mesh, and lined up by the potential at its inner atoms. They are the bulk material's, and lack a thin layer's confinement, though a monolayer's are those of the lone sheet. A crystal's have r²SCAN's shift from spin–orbit coupling, which nothing else has, and a glass's lie in the tails of its bands. Against 10 measured levels of dangling bonds at Si and SiC under SiO₂, HSE06 was 0.58 eV off on average (28% of the gap). That failed our check, as it did no better between like cases than predicting no change. On Si its +1/0 levels were on average 0.31 eV too low (28%), and its 0/−1 levels 0.13 eV too high (12%). On SiC those of a C adatom over a second-layer C, which may not be the measured centre, were 2.01 eV too high (62%). Against 46 measured levels of main-group defects in bulk crystals, placed in the middle of such stacks' channels, HSE06 gave a value for 43, and was 0.13 eV off on average (7% of the gap). That missed our marks, but beat predicting no change between like cases. Against 24 measured levels of transition metals placed likewise, HSE06 was 0.18 eV off on average (13% of the gap). That passed our check. Against 7 measured valence offsets of heterojunctions, HSE06 was 0.12 eV off on average (23% of their size). That missed our marks, but beat predicting no change between like cases. HSE06's isotropic hyperfine couplings were a median of 22% from 9 measured ones. That missed our marks, but beat predicting no change between like cases."], "members": [{"member": "8.1 Å into the In₀.₅Ga₀.₅As from interface 1, the (001) interface of In₀.₅Ga₀.₅As under In₀.₅Al₀.₅As (at Ga61, which was bonded to four As)", "HSE06": 2.25, "HISS": 2.48, "r²SCAN": 2.14}, {"member": "5.1 Å into the In₀.₅Ga₀.₅As from interface 1, the (001) interface of In₀.₅Ga₀.₅As under In₀.₅Al₀.₅As (at Ga78, which was bonded to four As)", "HSE06": 2.26, "HISS": 2.49, "r²SCAN": 2.16}, {"member": "2.2 Å into the In₀.₅Ga₀.₅As from interface 1, the (001) interface of In₀.₅Ga₀.₅As under In₀.₅Al₀.₅As (at Ga93, which was bonded to four As)", "HSE06": 2.25, "HISS": 2.48, "r²SCAN": 2.15}], "agreement": {"margin": 0.05, "all methods": {"on_each_member's_sign": {"agree": 3, "disagree": 0}, "on_each_pair's_order": {"agree": 0, "disagree": 0, "too_close_to_tell": 3}}, "HISS against HSE06": {"on_each_member's_sign": {"agree": 3, "disagree": 0}, "on_each_pair's_order": {"agree": 0, "disagree": 0, "too_close_to_tell": 3}, "mean_difference": 0.23, "mean_absolute_difference_as_percent_of_the_mean_size": 10.2, "mean_absolute_difference_in_changes_between_members_as_percent_of_their_mean_size": null}, "r²SCAN against HSE06": {"on_each_member's_sign": {"agree": 3, "disagree": 0}, "on_each_pair's_order": {"agree": 0, "disagree": 0, "too_close_to_tell": 3}, "mean_difference": -0.103, "mean_absolute_difference_as_percent_of_the_mean_size": 4.6, "mean_absolute_difference_in_changes_between_members_as_percent_of_their_mean_size": null}}}]}